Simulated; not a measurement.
{"formula": "TaRh4In3", "space_group": "P4/mmm", "property": "optical response and colour of a metal", "method": {"name": "r²SCAN", "program": "dft", "known_error": "In our tests on 21 metals, its reflectance near 633 nm missed the measured one by 4 percentage points in the median, but by 19 to 28 in copper, TiN and AuAl₂, and in an earlier test by 38 in VN."}, "notes": ["The spectrum is that of independent particles, without local fields or spin–orbit coupling. The free electrons' damping isn't calculated, but taken as 0.1 eV. The transitions between bands are smeared by 0.1 eV, and their lifetimes, which would smooth peaks and dips, are left out.", "A reflectance is a flat surface's at normal incidence, and the colour is that of its mirror reflection in daylight. They and ε are means over polarisations. The film is free-standing and has that mean ε, and the sunlight is AM1.5G. The sphere is far smaller than the wavelength, and a value for a range is a mean over photon energy.", "The lowest plasmon is taken as the first energy at which ε₁ rises through zero with an ε₂ under 2, or under 5 if that zero is sharp. The strongest peak of energy loss can lie far higher. Over 8 eV ε₁ often grazes zero, so the plasmon can be many eV wide, and another zero could have counted. Its energy hasn't been tested against measurement."], "structure": {"cell": {"a": 3.04, "c": 14.136}, "sites": [["Ta", "1a", 0, 0, 0], ["Rh", "2h", 0.5, 0.5, 0.1193], ["Rh", "2h", 0.5, 0.5, 0.3763], ["In", "1b", 0, 0, 0.5], ["In", "2g", 0, 0, 0.2518]], "relaxed_in": "r²SCAN", "starting_structure": "a calculated one from the Alexandria database"}, "values": {"unscreened_plasma_energy_of_free_electrons_eV": 4.59, "least_unscreened_plasma_energy_over_polarisations_eV": 4.16, "polarisation_of_plasmon_and_onset": "along c", "lowest_plasmon_eV": 12.41, "interband_onset_eV": null, "reflectance_percent": {"450 nm": 47, "550 nm": 50, "633 nm": 52, "650 nm": 52}, "permittivity_at_633_nm": {"ε1": 2.5, "ε2": 18}, "interband_ε2": {"0.5 eV": 54, "0.75 eV": 46, "1 eV": 31, "1.25 eV": 21, "1.5 eV": 18, "2 eV": 18, "3 eV": 12, "5 eV": 10}, "colour_CIELAB": {"L*": 77, "a*": 0, "b*": 4, "C*": 4}, "sunlight_absorbed_by_an_opaque_piece_percent": 43, "daylight_through_a_10_nm_film_percent": 25, "width_of_hyperbolic_range_eV": 0.0, "absorption_of_a_small_sphere_in_water_um2_per_um3": {"400 to 700 nm": 17, "700 to 1350 nm": 5.3}, "mean_interband_ε2_from_800_to_2500_nm": 33}, "ground_state": {"method": "r²SCAN", "program": "dft", "energy_above_hull_meV_per_atom": 28, "magnetic_order": "none"}, "notes_on_the_results": {"notes": ["The free electrons' plasma energy is 4.59 eV (4.2 across c and 5.3 along c). The plasmon is given for light polarised along c, where the crystal conducts best. That polarisation's ε₁ first rises through zero at 2.74 eV, but with an ε₂ of 9.3 that is too damped to count as a plasmon. The lowest zero that is sharp, or has little loss, is the plasmon at 12.41 eV.", "Up to 8 eV, the mean ε₂ of the transitions between bands has a local peak of 12 at 5.4 eV. For light polarised along c, the ε₂ of the transitions between bands is already over 1 at 0.3 eV, the lowest energy that is looked at, so no onset is given. A clear window, in which it stays under 1 just above the plasmon, is looked for only where the plasmon lies under 5 eV.", "At 633 nm, by axis, ε is 6.1 + 21i across c and −4.8 + 12i along c. Depending on the polarisation, it reflects 51% across c and 55% along c, a contrast of 4 points.", "The absorption of a small sphere of it in water has no strong, clear peak between 0.5 and 5 eV, but rises to 37 μm² per μm³ by 5 eV. The sphere's plasmon needs ε₁ near −3.5 and a small ε₂.", "From 0.93 eV to 2.53 eV, ε₁ is negative for one polarisation and positive for another, and that is the widest of several such stretches. But to count as hyperbolic it has to be larger in size than ε₂ in both, and no such range is 0.05 eV wide. Within that stretch it comes nearest at 1.88 eV, where ε is 6.2 + 20i across c and −5.6 + 12i along c."]}, "run_times": {"this_property": ["r²SCAN single point with independent-particle optics (8 atoms, 484 k-points, 242-point k-mesh for the optics, 127 bands, k·p interpolation between the k-points): 60 s on 4 vCPUs (AMD EPYC)."]}}